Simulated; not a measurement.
{"formula": "Na2Sn2S3", "space_group": "Cm", "property": "spin–orbit splittings at the band edges", "method": {"name": "r²SCAN with spin–orbit coupling", "program": "dft", "known_error": "In our tests on 11 semiconductors with no atom heavier than tellurium, r²SCAN's split-off energies were typically 5% under the measured ones (in Carrier and Wei, arXiv:cond-mat/0403409), while its gaps are usually too narrow, and its spin splittings have had only one test against measurement (Sakano et al., arXiv:1205.3005)."}, "notes": ["The bands, and so the gap, were made self-consistent with spin–orbit coupling, with no atom moved.", "Coordinates of k are in the reciprocal axes of the conventional cell.", "The remaining notes are on the crystal's structure and ground state.", "The gap in r²SCAN+rVV10 is typically 20 to 30% too narrow, by our tests."], "caution": "The crystal's structure or ground state is in some doubt; see the notes after the results.", "values": {"r²SCAN_gap_without_the_coupling_eV": 1.64, "r²SCAN_gap_with_the_coupling_eV": 1.62, "valence_top_at": "zone-boundary point k = (0, 1, 0.5)", "conduction_bottom_at": "near k = (0.17, 1, 0.25)", "valence_spin_splitting_meV": 0, "valence_spin_splitting_coefficient_α_eV_Å": "under 0.05", "conduction_spin_splitting_meV": 4}, "structure": {"cell": {"a": 6.882, "b": 11.765, "c": 8.971, "beta": 102.83}, "sites": [["Na", "2a", 0, 0, 0], ["Na", "2a", 0.2448, 0, 0.6477], ["Na", "4b", 0.0277, 0.3385, 0.0011], ["Sn", "4b", 0.2326, 0.3365, 0.6263], ["Sn", "4b", 0.2948, 0.1605, 0.3462], ["S", "2a", 0.3732, 0, 0.1761], ["S", "2a", 0.642, 0, 0.7958], ["S", "4b", 0.1002, 0.1825, 0.7804], ["S", "4b", 0.4273, 0.3176, 0.2057]], "relaxed_in": "r²SCAN+rVV10", "starting_structure": "a guess, made by putting other elements into another crystal's structure, and relaxing or resizing it with learned potentials"}, "ground_state": {"method": "r²SCAN+rVV10", "program": "dft", "energy_above_hull_meV_per_atom": 10, "magnetic_order": "none"}, "notes_on_the_results": {"notes": ["Without the coupling, neither edge is a threefold level that lies clear of the other bands, so no split-off energy is given.", "Spins at the valence edge: the band's two branches lie within 1 meV of each other. Near the zone-boundary point k = (0, 1, 0.5) they have no splitting that is linear in k, or one with a coefficient under 0.05 eV Å. The fit gives about 0.008, which is too small to be resolved here.", "Spins at the conduction edge: the band's two branches lie 4.2 meV apart. The edge is a valley away from the k-points at which time reversal makes them meet, so it has no linear coefficient.", "The remaining notes are on the crystal's structure and ground state.", "The crystal's relaxation began in space group P1 with 14 atoms in the primitive cell, and ended within 0.03 Å of the higher symmetry of space group Cm.", "Learned potentials relaxed some other structures of this formula and put them higher, and DFT didn't calculate them, so one may still be lower."]}, "run_times": {"this_property": ["r²SCAN single point (14 atoms, 48 k-points): 42 s on 4 vCPUs (Intel Xeon).", "r²SCAN single point (14 atoms, 144 k-points): 31 s on 16 vCPUs (Intel Xeon).", "r²SCAN single point with band energies, 3 runs (14 atoms, 48 k-points): from 17 s (bands at 69 k-points) to 26 s (bands at 104 k-points) on 16 vCPUs (Intel Xeon), summing to 60 s.", "r²SCAN+SOC single point with band energies (14 atoms, 48 k-points, with a search for the band edges over many further k-points): 2.5 min on 16 vCPUs (Intel Xeon).", "Together these used 67 vCPU-minutes."]}}